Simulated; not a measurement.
{"formula": "PbO2", "space_group": "P2_1/m", "property": "orbital make-up of the electronic states", "method": {"name": "r²SCAN+rVV10, with Löwdin's projections of the states", "program": "our DFT code", "known_error": "In our tests on 61 crystals, our DFT code and VASP agreed within 0.05 eV on a centre and 1 point on a share nine times in ten, but another choice of orbitals often changes a share by 10 to 60% of itself, and typically moves a centre by 0.1 eV, or by 0.3 for an early metal's d and 0.7 for a metal's p."}, "notes": ["Our DFT code projects the states on free atoms' orbitals, made orthogonal by Löwdin's method, and our own script averages over energy, so counts and shares are approximate.", "A shell's centre is the mean energy of the middle 80% of its filled states, over all its element's atoms, and its marks are the means around their 10% and 90% points. Its count includes its share of the bonds, so a formally empty shell has one too.", "What a shell has below the lowest energy that is counted, as in the 2s bands of N, O and F, is left out, so its count can be short.", "Energies are from the valence-band top, and states are counted down to −12 eV, or −17 for Pb 6s. A shell may have gaps between its marks, so its centre is a mean and needn't be a level. Weight in a distant band can pull a mark far out, and the centre too.", "The shares of the highest filled and the lowest empty state are means over any states that are degenerate with them. Those within 0.3 eV can differ, since a flatter band nearby can outweigh that state.", "The rest of the states lies in shells that aren't named, such as most elements' outer s, or in no orbital, as between the atoms.", "These states are calculated without spin–orbit coupling, which would split Pb 6p.", "The remaining notes are on the crystal's structure and ground state.", "Where the moments lie on non-metals, the gap in r²SCAN+rVV10 can be far narrower than a hybrid functional's.", "r²SCAN+rVV10 can choose the wrong magnetic order, or give one to a crystal that really has none."], "values": {"filled_shells": {"Pb 6s": {"electrons_per_atom": 1.5, "centre_eV": -6.07, "lower_mark_eV": -7.6, "upper_mark_eV": -0.9}, "Pb 6p": {"electrons_per_atom": 1.0, "centre_eV": -2.6, "lower_mark_eV": -4.7, "upper_mark_eV": -0.8}, "O 2p": {"electrons_per_atom": 4.5, "centre_eV": -3.12, "lower_mark_eV": -8.0, "upper_mark_eV": -0.7}}, "shares_within_0.3_eV_of_the_valence_band_top_percent": {"O 2p": 66, "Pb 6s": 21, "Pb 6p": 11, "the rest": 2}, "shares_within_0.3_eV_of_the_conduction_band_bottom_percent": {"O 2p": 95, "Pb 6p": 2, "Pb 6s": 1, "the rest": 2}, "shares_of_the_highest_filled_state_percent": {"O 2p": 63, "Pb 6s": 25, "Pb 6p": 9, "the rest": 2}, "shares_of_the_lowest_empty_state_percent": {"O 2p": 91, "Pb 6p": 4, "Pb 6s": 2, "the rest": 3}}, "structure": {"cell": {"a": 7.422, "b": 5.659, "c": 7.804, "beta": 112.05}, "sites": [["Pb", "2e", 0.1328, 0.25, 0.0331], ["Pb", "2e", 0.6525, 0.25, 0.15], ["Pb", "2e", 0.6878, 0.25, 0.6828], ["O", "2e", 0.066, 0.25, 0.5204], ["O", "2e", 0.2319, 0.25, 0.631], ["O", "4f", 0.0443, 0.5117, 0.1909], ["O", "4f", 0.3738, 0.0005, 0.0993]], "relaxed_in": "r²SCAN+rVV10", "starting_structure": "a calculated one from the Alexandria database"}, "ground_state": {"method": "r²SCAN+rVV10", "program": "our DFT code", "energy_above_hull_meV_per_atom": 147, "magnetic_order": "antiferromagnetic"}, "notes_on_the_results": {"notes": ["The remaining notes are on the crystal's structure and ground state.", "The crystal lies 147 meV per atom above another structure of this formula, a measured one (COD 9009091) in space group Pbcn."]}, "run_times": {"this_property": ["Our DFT code, r²SCAN+rVV10 single point with density of states (18 atoms, 80 k-points, 640-point k-mesh for the density of states, spin-polarised): 5.2 min on 16 vCPUs (Intel Xeon)."]}}